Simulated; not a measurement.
{"series": "Loss of NEt2 from Zr(NEt2)ₙCp₄₋ₙ as a radical, in the gas", "what_changes": "the number of NEt2 ligands, n", "about": "These values are gathered from the members' own records, and the series may have further members that aren't given here. A pair of members is compared in the methods that have both. The methods disagree on it if two put it in opposite orders, each by more than any stated margin, and it's otherwise too close to tell if one is within that margin. Signs are counted likewise. A percentage is null where the mean size is within the margin. Agreement between methods doesn't show that they're right.", "quantities": [{"quantity": "the reaction's enthalpy at 298 K, in kJ/mol", "methods_and_checks": ["Single points, in Gaussian bases, on PBE0-D3(BJ) structures, with shared vibrational and spin–orbit terms. CCSD(T) is in a triple-zeta basis, with MP2's correction to quadruple zeta. A member may never have been made. The check that follows covers only the members that are marked as within it. On 30 measured transition metals' bond enthalpies (nearly all to F, Cl or methyl, and none of them to Zr or Hf), ωB97M-V is off by a mean of 18 kJ/mol (4.8%), and passes the marks that were set beforehand."], "members": [{"member": "ZrCp2(NEt2)2", "ωB97M-V": 277.6, "PBE0-D3(BJ)": 262.0, "r²SCAN-D4": 255.7, "ωB97M(2)": 285.2}, {"member": "ZrCp(NEt2)3", "ωB97M-V": 339.4, "PBE0-D3(BJ)": 321.6, "r²SCAN-D4": 312.4, "ωB97M(2)": 346.0}, {"member": "Zr(NEt2)4", "ωB97M-V": 371.0, "PBE0-D3(BJ)": 352.5, "r²SCAN-D4": 336.9, "ωB97M(2)": 371.9}], "agreement": {"margin": 4.0, "all methods": {"on_each_member's_sign": {"agree": 3, "disagree": 0}, "on_each_pair's_order": {"agree": 3, "disagree": 0}}, "PBE0-D3(BJ) against ωB97M-V": {"on_each_member's_sign": {"agree": 3, "disagree": 0}, "on_each_pair's_order": {"agree": 3, "disagree": 0}, "mean_difference": -17.3, "mean_absolute_difference_as_percent_of_the_mean_size": 5.3, "mean_absolute_difference_in_changes_between_members_as_percent_of_their_mean_size": 3.1}, "r²SCAN-D4 against ωB97M-V": {"on_each_member's_sign": {"agree": 3, "disagree": 0}, "on_each_pair's_order": {"agree": 3, "disagree": 0}, "mean_difference": -27.7, "mean_absolute_difference_as_percent_of_the_mean_size": 8.4, "mean_absolute_difference_in_changes_between_members_as_percent_of_their_mean_size": 13.1}, "ωB97M(2) against ωB97M-V": {"on_each_member's_sign": {"agree": 3, "disagree": 0}, "on_each_pair's_order": {"agree": 3, "disagree": 0}, "mean_difference": 5.03, "mean_absolute_difference_as_percent_of_the_mean_size": 1.5, "mean_absolute_difference_in_changes_between_members_as_percent_of_their_mean_size": 7.2}}}, {"quantity": "the length of the bond that breaks, in Å", "methods_and_checks": ["Relaxed in PBE0-D3(BJ), in the DFT code. On 33 measured gas-phase bond lengths, PBE0-D3(BJ) is off by a mean of 0.009 Å (0.5%), and passes the marks that were set beforehand."], "members": [{"member": "ZrCp2(NEt2)2", "PBE0-D3(BJ)": 2.097}, {"member": "ZrCp(NEt2)3", "PBE0-D3(BJ)": 2.086}, {"member": "Zr(NEt2)4", "PBE0-D3(BJ)": 2.067}]}]}